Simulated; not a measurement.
{"formula": "MoCr4", "space_group": "I4/m", "property": "magnetic moments under pressure", "method": {"name": "r²SCAN, from cells of slightly less and more volume with the shape and atoms relaxed, at 0 K", "program": "dft", "known_error": "In our tests of r²SCAN on three strongly magnetic metals, the net moment's fall with pressure was within 12% of the measured one in two of them, but three times too small in YFe₂, and in 29 crystals whose d ln m/d ln V was 1 or more, another meta-GGA found no magnetic order in half, and typically differed by a factor of two in the rest."}, "notes": ["r²SCAN can give V, Cr or Mn moments that are too large, or that the real metal lacks, and may then make it far too soft. In one test, on ten metals in which a third or more of the atoms were of those elements and had at least 1 μB, three bulk moduli were 24 to 43% below the measured ones, and the rest within 18%.", "The remaining notes are on the crystal's structure and ground state.", "r²SCAN puts the magnetic metals Cr, Fe and Co too low in energy beside many of their compounds, so one that has been made can seem unstable, most of all where that element is among its competing phases.", "r²SCAN can give a metal moments that are too large, or that the real one lacks, and can choose the wrong order."], "values": {"log_moment_slope_with_log_volume": 2.2, "hydrostatic_bulk_modulus_GPa": 120}, "structure": {"cell": {"a": 6.691, "c": 3.008}, "sites": [["Mo", "2a", 0, 0, 0], ["Cr", "8h", 0.2, 0.4033, 0]], "relaxed_in": "r²SCAN", "starting_structure": "a calculated one from the Alexandria database"}, "ground_state": {"method": "r²SCAN", "program": "dft", "energy_above_hull_meV_per_atom": 97, "magnetic_order": "antiferromagnetic"}, "notes_on_the_results": {"notes": ["With 2% less and more volume (steps of 0.02 in ln V), and the shape and atoms relaxed, in the same magnetic order, the pressure changes by +2.52 and −2.29 GPa, which is a bulk modulus of 120 GPa. Each 1% of volume changes a by 0.32% and c by 0.36%.", "The integral of the spin density's size, which is 2.26 μB per atom, changes by −4.48% when squeezed and by +4.32% when stretched, so d ln m/d ln V is 2.20."]}, "run_times": {"this_property": ["r²SCAN relaxation in a fixed cell, 5 runs (10 atoms, 640 k-points, spin-polarised): from 9 s (2 steps) to 33 s (4 steps) on 16 vCPUs, summing to 1.9 min."]}}